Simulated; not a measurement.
{"formula": "AgBiSnTe3", "space_group": "P2_1/m", "property": "refractive index and optical absorption", "method": {"name": "r²SCAN+rVV10 by independent particles, moved to HSE06's gap, without excitons, local fields, phonons or spin–orbit coupling", "program": "dft", "known_error": "In our tests on 54 crystals with direct gaps over 1.2 eV, it missed the refractive index measured below the gap by 3% on average, while Abbe numbers were about a quarter too high, and absorption near the edge was often only half the measured."}, "notes": ["If p, d or f levels of Bi and Te form a band edge, spin–orbit coupling mixes them, which can shrink the spread between polarisations.", "The onsets share the error of HSE06's gap. In our tests on 56 compounds of Tl, Pb or Bi, HSE06 without spin–orbit coupling missed the measured gap by 0.5 eV on average, and was usually too wide.", "Coordinates of k are in the reciprocal axes of the conventional cell.", "The remaining notes are on the crystal's structure and ground state.", "The ground state's two gaps alone don't show whether spin–orbit coupling has inverted the bands.", "r²SCAN+rVV10 puts Cu's and Ag's filled d levels too high, so such a compound's gap is typically 0.6 to 1.1 eV too narrow, and can close.", "With spin–orbit coupling a gap in r²SCAN+rVV10 is usually too narrow, unless the bands are inverted, so it needn't be nearer the real one than the gap without."], "caution": "Some of these results are doubtful; see the notes after them.", "values": {"refractive_index_at_long_wavelengths": 4.9, "electronic_permittivity": 24.0, "refractive_index_at_589_nm": 4.49, "refractive_index_at_589_nm_by_polarisation": {"along b": 4.89, "perpendicular to the bc plane": 3.89, "along c": 5.11}, "birefringence_at_long_wavelengths": 1.019, "birefringence_at_589_nm": 1.215, "abbe_number": null, "onset_of_direct_absorption_at_1_per_μm_eV": 1.15, "onset_above_band_gap_eV": 0.26, "onset_of_direct_absorption_at_10_per_μm_eV": 1.33, "direct_absorption_at_589_nm_per_μm": 89, "efficiency_of_an_ideal_solar_cell_0.5_μm_thick_by_direct_absorption_percent": 23.2}, "structure": {"cell": {"a": 8.696, "b": 4.34, "c": 9.998, "beta": 101.58}, "sites": [["Ag", "2e", 0.0698, 0.25, 0.0822], ["Bi", "2e", 0.6797, 0.25, 0.6425], ["Sn", "2e", 0.1999, 0.25, 0.7872], ["Te", "2e", 0.0738, 0.25, 0.3644], ["Te", "2e", 0.5838, 0.25, 0.3352], ["Te", "2e", 0.729, 0.25, 0.9814]], "relaxed_in": "r²SCAN+rVV10", "starting_structure": "a calculated one from the Alexandria database"}, "ground_state": {"method": "r²SCAN+rVV10", "program": "dft", "energy_above_hull_meV_per_atom": 58, "magnetic_order": "none"}, "notes_on_the_results": {"notes": ["Every transition is moved up by 0.27 eV, which makes the least direct gap 1.15 eV, as in HSE06. The band gap in HSE06 is 0.89 eV, and without phonons nothing is absorbed between the two.", "The transition across r²SCAN+rVV10's least direct gap, at a point near k = (0.01, 0.45, −0.38), is allowed: its Kane energy 2|p|²/m is 3.84 eV, as a mean over polarisations.", "Some polarisation reaches 1 per μm at 1.15 eV, and at 1.27 eV all of them do, a spread of 0.12 eV. The first polarisation lies at 3° from a and the last perpendicular to the ab plane, 90° apart.", "Up to 8 eV, the mean ε₂, smoothed by 0.1 eV, has a peak of 48 at 1.9 eV.", "Light of 589 nm lies above the direct gap, so the index there is the real part of a complex one, which we haven't tested and which can change fast with the wavelength. The mean index doesn't rise from 656 nm to 486, where it is 5.98 and 3.71, so it has no Abbe number.", "Sunlight (AM1.5G) offers 52.1 mA/cm² above the band gap of 0.89 eV, of which a film 500 nm thick on a mirror, with no reflection at its front, absorbs 42.1 by direct transitions. With only the radiative loss of a perfect absorber with that gap, a film's efficiency would be 23.2%.", "Spin–orbit coupling, which is left out, narrows the least direct gap by 0.37 eV, and may move the onsets by as much. A solar cell's efficiency could be far from this one.", "Spin–orbit coupling may invert these bands, which would make this spectrum's edge false."]}, "run_times": {"this_property": ["HSE06 single point with band energies (12 atoms, 48 k-points, bands at 10 k-points): 50 s on 16 vCPUs (AMD EPYC).", "HSE06 single point (12 atoms, 48 k-points): 41 s on 16 vCPUs (AMD EPYC).", "r²SCAN+rVV10 single point with independent-particle optics (12 atoms, 96 k-points, 48-point k-mesh for the optics, 161 bands, k·p interpolation between the k-points): 41 s on 16 vCPUs (AMD EPYC).", "r²SCAN+rVV10 single point with independent-particle optics (12 atoms, 96 k-points, 1 k-point for the optics, 20 empty bands): 20 s on 16 vCPUs (AMD EPYC).", "Together these used 41 vCPU-minutes."]}}